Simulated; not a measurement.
{"formula": "Na4Ce3NdS8", "space_group": "R-3m", "property": "magnetic ground state among collinear orders", "method": {"name": "r²SCAN", "program": "our DFT code", "known_error": "On compounds of Ce, Yb and the actinides in our tests, it told rightly whether a magnet has a net moment or is an antiferromagnet in 29 of 41, and gave moments to 30 of 43 that have no magnetic order. Its competing phases and elements may have used any of our builds. Put on one zero, their energies agreed within 0.13 meV per atom in nine of ten, but about one magnetic run in fifty ended in another state."}, "notes": ["The moments are spins alone, and a site's is that within a sphere whose radius is about 0.4 of its atom's shortest bond.", "Nd is calculated as trivalent, with its 4f electrons held in the core, so their moment and levels are left out. Its PAW file is pslibrary's, regenerated with an added f projector that was set by agreement with VASP.", "r²SCAN leaves the 4f electron of trivalent Ce at the Fermi level, which can make an insulator a metal. A partly filled 4f shell has several states in r²SCAN, and a calculation can end in one that is up to 0.1 eV per atom above the lowest.", "The moment on Ce is the spin alone, without the orbital moment, which opposes the spin and is usually larger."], "caution": "Some of these results are doubtful; see the notes after them.", "structure": {"cell": {"a": 8.316, "c": 19.871}, "sites": [["Na", "3a", 0, 0, 0], ["Na", "9e", 0.5, 0, 0], ["Ce", "9d", 0.5, 0, 0.5], ["Nd", "3b", 0, 0, 0.5], ["S", "6c", 0, 0, 0.245], ["S", "18h", 0.1673, 0.8327, 0.0883]], "relaxed_in": "r²SCAN", "starting_structure": "a calculated one from the Alexandria database"}, "values": {"magnetic_order_without_the_4f_moments_of_Nd": "ferrimagnetic", "kind_of_order_is_decided_in_this_method": false, "net_moment_without_the_4f_moments_of_Nd_μB_per_formula_unit": 1.0, "magnetisation_without_the_4f_moments_of_Nd_T": 0.029, "site_moments_without_the_4f_moments_of_Nd_μB": {"Ce": [0.99, -0.99]}, "list_of_orders": [{"order": "parallel spins", "energy_meV_per_magnetic_atom": 0}, {"order": "spins opposed in none of the Ce–Ce pairs at 4.16 Å, all at 7.05 Å and none at 7.20 Å", "energy_meV_per_magnetic_atom": 0.0}, {"order": "spins opposed in 2/3 of the Ce–Ce pairs at 4.16 Å, 1/3 at 7.05 Å and 2/3 at 7.20 Å", "energy_meV_per_magnetic_atom": 0.1}, {"order": "the ground state's order (spins opposed in 2/3 of the Ce–Ce pairs at 4.16 Å, 2/3 at 7.05 Å and 2/3 at 7.20 Å)", "energy_meV_per_magnetic_atom": 0.1}]}, "ground_state": {"method": "r²SCAN", "program": "our DFT code", "energy_above_hull_meV_per_atom": 0}, "notes_on_the_results": {"notes": ["By their coarse meshes of k-points, the list's energies can be several meV off.", "The magnetic order is undecided, since the lowest states are too close to rank with confidence. One of them has a net moment of 3.0 μB per formula unit, and the values are for another. Spins are opposed in 2/3 of the Ce–Ce pairs at 4.16 Å.", "This is the lowest state found from seven collinear starts. The list's distances and energies, per Ce, are from rougher runs with fewer k-points, on the structure relaxed from parallel spins. With the full k-points, and relaxed only where that promised a gain, this state lies 0.3 meV per Ce below parallel spins. Relaxing this order promised next to no gain, so its structure is the one to which the parallel start relaxed. In the rougher runs, an opposed order at +0.1 meV per Ce has a gap in r²SCAN that is 0.07 eV wider than parallel spins'. The list leaves out further states, from +0.1 up.", "Beside the open 4f shell of trivalent Ce, the gap in r²SCAN usually opens at the 4f levels, and one of this size was typically a third of HSE06's in our tests."]}}